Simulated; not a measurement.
{"formula": "TeO2", "space_group": "C2/c", "property": "phonon spectrum", "method": {"name": "harmonic phonons by finite displacements in r²SCAN+rVV10", "program": "The DFT code for the forces and phonopy 4.13 for the interpolation, with our own scripts for the force constants and sums", "known_error": "In our tests of r²SCAN on insulators without moments, the highest optical frequency at Γ, without any longitudinal shift, was typically 1.3% from the measured one (91 crystals) and the entropy at 298 K 1.2% (62), with nine in ten within about 6 and 4%, but one soft polar mode was 30% too low."}, "notes": ["The force constants are from frozen waves at 12 distinct wavevectors, on a superlattice that is at least 10 Å across.", "The LO–TO splitting is from Born charges and ε∞ found by perturbation theory with r²SCAN.", "The optical frequencies at Γ are without the shift of the longitudinal modes.", "The sums over the modes are given whether or not the crystal survives to each temperature, and leave out anharmonicity and thermal expansion.", "An instability between the calculated wavevectors could be missed, as could a weak one to a uniform strain.", "The Debye temperature is that of a Debye spectrum with the same mean frequency, and can lie far from the usual one, which rests on the sound waves.", "Wavevectors q are in the reciprocal axes of the conventional cell.", "The values leave out spin–orbit coupling.", "The remaining notes are on the crystal's structure and ground state.", "The gap in r²SCAN+rVV10 is typically 20 to 30% too narrow, by our tests."], "caution": "Some of these results are doubtful; see the notes after them.", "structure": {"cell": {"a": 7.236, "b": 4.925, "c": 5.256, "beta": 101}, "sites": [["Te", "4e", 0, 0.1785, 0.25], ["O", "8f", 0.1559, 0.0791, 0.6155]], "relaxed_in": "r²SCAN+rVV10", "starting_structure": "a calculated one from the Alexandria database"}, "values": {"has_imaginary_modes": false, "highest_frequency_cm-1": 737, "optical_frequencies_at_gamma_cm-1": [116, 177, 189, 210, 230, 260, 337, 342, 486, 509, 522, 543, 656, 661, 699], "highest_longitudinal_frequency_at_gamma_cm-1": 722, "frequencies_at_zone_boundary_cm-1": {"q = (1/2, 1/2, 1/2)": [43, 80, 84, 121, 168, 178, 220, 224, 300, 326, 437, 445, 518, 523, 605, 679, 682, 720], "q = (1, 0, 0)": [45, 64, 86, 99, 135, 155, 221, 252, 257, 338, 377, 451, 497, 506, 629, 660, 694, 732], "q = (1/2, 1/2, 0)": [49, 66, 85, 119, 162, 177, 204, 241, 261, 332, 383, 457, 493, 521, 575, 668, 693, 726], "q = (0, 0, 1/2)": [68, 68, 89, 89, 192, 192, 221, 221, 295, 295, 477, 477, 523, 523, 657, 657, 682, 682], "q = (1, 0, 1/2)": [72, 72, 113, 113, 162, 162, 223, 223, 317, 317, 425, 425, 508, 508, 664, 664, 706, 706]}, "dispersion_cm-1": {"(ζ, 0, 0)": {"ζ = 0": [0, 0, 0, 116, 178, 189, 210, 230, 260, 337, 385, 486, 509, 522, 656, 661, 662, 699], "ζ = 1/4*": [24, 25, 47, 112, 167, 199, 201, 235, 257, 339, 385, 475, 507, 520, 643, 659, 686, 698], "ζ = 1/2*": [42, 47, 82, 101, 155, 176, 210, 246, 252, 340, 383, 458, 502, 515, 645, 648, 696, 710], "ζ = 3/4*": [47, 60, 91, 97, 147, 153, 218, 252, 254, 338, 379, 451, 498, 509, 635, 656, 694, 726], "ζ = 1": [45, 64, 86, 99, 135, 155, 221, 252, 257, 338, 377, 451, 497, 506, 629, 660, 694, 732]}, "(0, ζ, 0)": {"ζ = 0": [0, 0, 0, 116, 177, 189, 210, 230, 260, 342, 354, 504, 509, 522, 543, 661, 699, 722], "ζ = 1/4*": [28, 30, 39, 110, 173, 193, 202, 236, 255, 348, 356, 495, 507, 520, 557, 660, 691, 729], "ζ = 1/2*": [48, 54, 69, 100, 159, 181, 204, 246, 250, 355, 362, 474, 502, 515, 588, 660, 685, 736], "ζ = 3/4*": [53, 62, 83, 99, 144, 159, 216, 251, 254, 346, 372, 456, 498, 509, 617, 660, 689, 736], "ζ = 1": [45, 64, 86, 99, 135, 155, 221, 252, 257, 338, 377, 451, 497, 506, 629, 660, 694, 732]}, "(0, 0, ζ)": {"ζ = 0": [0, 0, 0, 116, 189, 197, 210, 230, 260, 337, 486, 493, 509, 522, 656, 661, 666, 699], "ζ = 1/8*": [5, 21, 45, 115, 185, 192, 210, 243, 257, 333, 485, 489, 512, 522, 656, 663, 664, 698], "ζ = 1/4*": [21, 44, 79, 112, 171, 198, 209, 249, 262, 323, 482, 482, 518, 523, 656, 661, 667, 695], "ζ = 3/8*": [44, 68, 86, 104, 175, 204, 209, 236, 280, 309, 478, 479, 521, 523, 656, 658, 674, 689], "ζ = 1/2": [68, 68, 89, 89, 192, 192, 221, 221, 295, 295, 477, 477, 523, 523, 657, 657, 682, 682]}}, "density_of_states": {"bin_width_cm-1": 40, "percent_of_modes": [1, 11, 10, 4, 7, 8, 6, 4, 5, 2, 3, 5, 9, 3, 2, 3, 6, 8, 3]}, "mean_frequency_cm-1": 349, "mean_frequency_by_element_cm-1": {"Te": 177, "O": 436}, "debye_temperature_of_the_mean_frequency_K": 670, "widest_gap_cm-1": 14, "branch_groups": [{"branches": 4, "range_cm-1": [0, 121], "kinetic_energy_percent": {"Te": 83, "O": 17}}, {"branches": 14, "range_cm-1": [135, 737], "kinetic_energy_percent": {"O": 81, "Te": 19}}], "zero_point_energy_meV_per_atom": 65.0, "vibrational_free_energy_meV_per_atom": {"50 K": 64, "100 K": 62, "200 K": 50, "298 K": 30, "600 K": -66, "1000 K": -248}, "vibrational_entropy_J_per_K_mol_atoms": {"50 K": 2.8, "100 K": 7.3, "200 K": 15.7, "298 K": 22.5, "600 K": 37.5, "1000 K": 49.6}, "isochoric_heat_capacity_J_per_K_mol_atoms": {"50 K": 4.5, "100 K": 9.0, "200 K": 15.3, "298 K": 19.0, "600 K": 23.1, "1000 K": 24.2}, "isochoric_specific_heat_at_298_K_J_per_g_K": 0.358, "mean_on_site_force_constant_N_per_m": {"Te": 399, "O": 218}, "rms_displacement_along_one_axis_at_298_K_Å": null, "rms_displacement_along_one_axis_at_0_K_Å": null, "rms_displacement_by_axis_at_298_K_Å": null}, "measured": ["Measured on TeO2 (P43212): Debye temperature 231.9 K (single crystal, 303 K, from elastic constants, resonant ultrasound elastic constants).", "Measured on TeO2 (amorphous): Debye temperature 249 K (298 K, from elastic constants, sound velocity).", "Measured on TeO2 (P43212): Debye temperature 235 K (single crystal, from elastic constants, resonant ultrasound elastic constants to 10 K).", "Measured on TeO2 (P41212): heat capacity 63.9 J/(mol K), or 21.3 J/(K·mol of atoms) (298 K).", "Measured on TeO2 (tetragonal, P41212): heat capacity 64.06 J/(mol K) (298 K).", "Measured on TeO2 (P41212): heat capacity 16 cal/(mol K), or 22.3 J/(K·mol of atoms) (298 K).", "Measured on TeO2 (P43212): highest zone-centre phonon 786 cm⁻¹ (single crystal, 85 K, Raman scattering).", "Measured on TeO2 (alpha-TeO2 tetragonal, P41212): highest zone-centre phonon 784 cm⁻¹ (single crystal, polarized Raman).", "Measured on TeO2 (P41212): standard entropy 16.99 cal/(mol K) (298 K).", "Measured on TeO2 (P41212): standard entropy 16.99 cal/(mol K), or 23.7 J/(K·mol of atoms) (298 K)."], "ground_state": {"method": "r²SCAN+rVV10", "program": "dft", "energy_above_hull_meV_per_atom": 11, "magnetic_order": "none"}, "notes_on_the_results": {"notes": ["No mode is imaginary at the wavevectors that were calculated. Between them the interpolation dips to 10i cm⁻¹ in a few modes, which is probably its own error. Calculated directly at q = (1/8, 1/8, −1/8), where it gave 5i, the lowest mode is 20 cm⁻¹.", "The zone's boundary is listed only where a wave doubles the cell. The softest mode there has 82% of its kinetic energy on Te and 18% on O. O moves furthest.", "The displacements are unsettled and may be far off, and the sums at 50 to 200 K are less sure than the rest, since they rest on the longest waves, which the interpolation makes too soft.", "The dispersion's lines are in the reciprocal axes of the conventional cell, and run from Γ up to the wave that doubles the primitive cell. A point with * is interpolated, which is least sure for the lowest branches, and can make a real mode imaginary. At ζ = 0 the longitudinal modes have their shift for that direction. Here the interpolation may well make the lowest modes too soft.", "The remaining notes are on the crystal's structure and ground state.", "The crystal lies 11 meV per atom above another structure of this formula, a measured one (COD 1530871) in space group P4_32_12, whose strongest bonds, judged by their lengths, form a three-dimensional network."]}, "run_times": {"this_property": ["r²SCAN+rVV10 single point, 12 runs (6 atoms): from 9 s (6×6×6 k-mesh) to 14 s (192 k-points) on 4 vCPUs (AMD EPYC), summing to 2.3 min.", "r²SCAN+rVV10 single point, 85 runs: from 7 s (12 atoms, 108 k-points) to 28 s (48 atoms, 24 k-points) on 16 vCPUs (AMD EPYC), summing to 21 min.", "r²SCAN DFPT permittivity and Born charges with their ground state (6 atoms, 128 k-points, further k-points of its own for the field's response): 8 s on 16 vCPUs (AMD EPYC).", "phonopy, phonon spectrum and thermal properties from given force constants (6 atoms): 2 s on 4 vCPUs (Intel Xeon).", "phonopy, phonon density of states from given force constants (6 atoms): 2 s on 4 vCPUs (Intel Xeon).", "phonopy, phonon dispersion from given force constants (6 atoms): 1 s on 4 vCPUs (Intel Xeon).", "Together these used 5.8 vCPU-hours."]}}